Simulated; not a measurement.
{"formula": "Sr3MgZn8", "space_group": "R3m", "property": "electric field gradients and quadrupole couplings", "method": {"name": "r²SCAN", "program": "dft", "known_error": "In our tests on 74 crystals, 83 quadrupole couplings of various elements lay typically 10% from the measured ones, and within 25% four times in five, though small ones can be far off."}, "notes": ["The gradients are for atoms at rest. Vzz is the tensor's principal value of largest size. A coupling is the size of eQVzz/h, for the isotope's tabulated quadrupole moment Q (Stone, IAEA, INDC(NDS)-0833, 2021). A site's number counts its element's sites in the structure's order."], "caution": "Some of these results are doubtful; see the notes after them.", "structure": {"cell": {"a": 5.614, "c": 27.504}, "sites": [["Sr", "3a", 0, 0, 0], ["Sr", "3a", 0, 0, 0.126], ["Sr", "3a", 0, 0, 0.5051], ["Mg", "3a", 0, 0, 0.63], ["Zn", "3a", 0, 0, 0.3128], ["Zn", "3a", 0, 0, 0.8185], ["Zn", "9b", 0.1666, 0.8334, 0.8991], ["Zn", "9b", 0.1692, 0.8308, 0.395]], "relaxed_in": "r²SCAN", "starting_structure": "a calculated one from the Alexandria database"}, "values": {"sites": {"Sr1": {"Vzz_1e21_V_per_m2": 0.85, "asymmetry": 0.0, "isotope": "87Sr", "quadrupole_coupling_size_MHz": 6.28, "highest_NQR_line_MHz": 1.05}, "Sr2": {"Vzz_1e21_V_per_m2": -0.85, "asymmetry": 0.0, "isotope": "87Sr", "quadrupole_coupling_size_MHz": 6.3, "highest_NQR_line_MHz": 1.05}, "Sr3": {"Vzz_1e21_V_per_m2": null}, "Mg": {"Vzz_1e21_V_per_m2": -0.17, "asymmetry": 0.0, "isotope": "25Mg", "quadrupole_coupling_size_MHz": 0.802, "highest_NQR_line_MHz": 0.241}, "Zn1": {"Vzz_1e21_V_per_m2": -1.18, "asymmetry": 0.0, "Vzz_axis": "along c", "isotope": "67Zn", "quadrupole_coupling_size_MHz": 3.47, "highest_NQR_line_MHz": 1.04}, "Zn2": {"Vzz_1e21_V_per_m2": 1.48, "asymmetry": 0.0, "Vzz_axis": "along c", "isotope": "67Zn", "quadrupole_coupling_size_MHz": 4.36, "highest_NQR_line_MHz": 1.31}, "Zn3": {"Vzz_1e21_V_per_m2": 1.65, "asymmetry": 0.2, "Vzz_axis": "at right angles to c", "isotope": "67Zn", "quadrupole_coupling_size_MHz": 4.86, "highest_NQR_line_MHz": 1.45}, "Zn4": {"Vzz_1e21_V_per_m2": -1.59, "asymmetry": 0.13, "Vzz_axis": "at right angles to c", "isotope": "67Zn", "quadrupole_coupling_size_MHz": 4.7, "highest_NQR_line_MHz": 1.41}}}, "ground_state": {"method": "r²SCAN", "program": "dft", "energy_above_hull_meV_per_atom": 91, "magnetic_order": "none"}, "notes_on_the_results": {"notes": ["In 10²¹ V/m², Vzz comes out as −0.11 (asymmetry 0.00) at Sr3. That isn't given as a value, since it changes much with the k-points.", "At Zn1, a coarser mesh of k-points changes the gradient by 8%.", "At Zn3, a coarser mesh of k-points changes the gradient by 9%.", "At Sr1, Sr2 and Mg, a coarser mesh of k-points may change the gradient by up to a quarter, or by 0.04 × 10²¹ V/m² where it is small."]}, "run_times": {"this_property": ["r²SCAN single point with electric field gradients (12 atoms, 864 k-points): 16 s on 16 vCPUs (AMD EPYC).", "r²SCAN single point with electric field gradients (12 atoms, 392 k-points): 42 s on 4 vCPUs (Intel Xeon).", "Together these used 7.1 vCPU-minutes."]}}